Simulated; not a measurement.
{"formula": "YAgOTe", "space_group": "P4/nmm", "property": "electric field gradients and quadrupole couplings", "method": {"name": "r²SCAN", "program": "dft", "known_error": "In our tests on 74 crystals, 83 quadrupole couplings of various elements lay typically 10% from the measured ones, and within 25% four times in five, though small ones can be far off."}, "notes": ["The gradients are for atoms at rest. Vzz is the tensor's principal value of largest size. A coupling is the size of eQVzz/h, for the isotope's tabulated quadrupole moment Q (Stone, IAEA, INDC(NDS)-0833, 2021).", "Spin–orbit coupling is left out, which can move the gradients at and beside Te. In our tests it moved some heavy elements' by next to nothing, and Bi's in Bi₂Se₃ by over half.", "The remaining notes are on the crystal's structure and ground state.", "r²SCAN puts Cu's and Ag's filled d levels too high, so such a compound's gap is typically 0.6 to 1.1 eV too narrow, and can close.", "With spin–orbit coupling a gap in r²SCAN is usually too narrow, so it needn't be nearer the real one than the gap without."], "values": {"sites": {"Ag": {"Vzz_1e21_V_per_m2": -1.4, "asymmetry": 0.0}, "Y": {"Vzz_1e21_V_per_m2": 9.46, "asymmetry": 0.0}, "O": {"Vzz_1e21_V_per_m2": 0.055, "asymmetry": 0.0, "Vzz_axis": "along c", "isotope": "17O", "quadrupole_coupling_size_MHz": 0.034, "highest_NQR_line_MHz": 0.01}, "Te": {"Vzz_1e21_V_per_m2": 25.4, "asymmetry": 0.0}}}, "structure": {"origin_choice": 2, "cell": {"a": 4.04, "c": 10.012}, "sites": [["Ag", "2a", 0.75, 0.25, 0], ["Y", "2c", 0.25, 0.25, 0.3954], ["O", "2b", 0.75, 0.25, 0.5], ["Te", "2c", 0.25, 0.25, 0.7903]], "relaxed_in": "r²SCAN", "starting_structure": "a calculated one from the Alexandria database"}, "ground_state": {"method": "r²SCAN", "program": "dft", "energy_above_hull_meV_per_atom": 36, "magnetic_order": "none"}, "notes_on_the_results": {"notes": ["By Löwdin's projections, O's p orbital along the axis of Vzz holds 1.68 electrons, and the two across it 1.66 each on average. These counts move charge from anions to cations, so they compare only between sites with like neighbours, and to about 0.03 electron. In our tests an imbalance of under 0.2 electron followed the gradient poorly."]}, "run_times": {"this_property": ["r²SCAN single point with electric field gradients (8 atoms, 256 k-points): 9 s on 4 vCPUs (AMD EPYC).", "r²SCAN single point (8 atoms, 256 k-points): 12 s on 4 vCPUs (AMD EPYC).", "Together these used 84 vCPU-seconds."]}}